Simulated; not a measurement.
{"material": "amorphous As₂Se₃", "nominal_atomic_percent": {"As": 40.0, "Se": 60.0}, "how_its_cells_were_made": "A learned potential (a NEP) cooled 6 melts of about 100 atoms (starting temperature 1200 K) at 0.7 K/ps, under 0.3 GPa, and another, PET-MAD, annealed them. VASP, in r²SCAN+rVV10 without spin, then relaxed each glass's atoms and volume at 0 K. The melts were cooled under a load, which was chosen to bring six trial glasses near their measured densities. So fast a quench leaves more disorder than a real glass has, and the composition may really crystallise or unmix.", "cell": "Number 1 of 6. One cell's values scatter about the glass's.", "atoms_in_the_cell": {"As": 40, "Se": 60}, "structure": {"method": "A learned potential's quench, last relaxed in r²SCAN+rVV10 by our DFT code.", "cubic_cell_side_angstrom": 14.338, "positions_angstrom": {"As": [[10.14, 7.93, 9.21], [7.44, 3.11, 6.86], [12.58, 5.77, 0.11], [5.81, 12.86, 10.48], [9.07, 1.49, 4.08], [4.61, 3.3, 1.85], [12.29, 2.13, 7.7], [1.26, 4.72, 10.77], [1.66, 1.22, 2.03], [0.29, 8.57, 0.07], [12.37, 0.84, 1.44], [12.63, 5.45, 8.76], [5.2, 7.32, 9.49], [8.46, 8.74, 2.73], [8.19, 11.2, 2.96], [3.36, 13.4, 13.09], [5.67, 11.3, 4.84], [10.36, 13.84, 7.06], [12.29, 10.87, 8.34], [1.53, 1.43, 8.72], [13.26, 9.36, 3.31], [8.2, 8.69, 6.27], [4.39, 2.73, 8.22], [6.95, 3.42, 12.68], [13.31, 2.25, 13.95], [3.86, 9.9, 7.25], [6.61, 5.22, 9.55], [1.49, 6.94, 3.72], [0.45, 13.02, 7.3], [9.46, 11.32, 5.12], [9.1, 1.59, 0.47], [13.96, 13.35, 12.79], [0.77, 4.93, 6.81], [2.35, 8.05, 11.43], [3.88, 12.68, 2.32], [11.26, 8.48, 12.75], [9.95, 11.87, 11.01], [2.65, 5.57, 0.19], [11.14, 12.53, 3.72], [5.4, 9.75, 11.73]], "Se": [[6.18, 1.2, 7.69], [7.23, 3.0, 4.47], [4.6, 0.35, 11.48], [3.84, 6.59, 12.67], [12.45, 0.79, 12.22], [7.52, 8.29, 13.54], [6.95, 8.83, 10.11], [7.56, 0.38, 13.39], [0.01, 8.2, 5.14], [10.05, 1.31, 8.56], [5.15, 13.56, 4.17], [4.9, 3.74, 10.39], [8.37, 14.1, 5.61], [4.01, 11.21, 10.28], [12.45, 5.89, 2.52], [13.17, 11.48, 4.48], [4.5, 0.03, 0.71], [9.29, 9.94, 12.96], [6.97, 7.79, 4.4], [2.99, 2.56, 3.51], [4.34, 5.76, 1.9], [5.16, 7.82, 7.13], [2.29, 5.34, 8.65], [0.93, 9.86, 1.99], [8.72, 0.46, 11.33], [12.01, 0.73, 5.75], [1.49, 0.56, 12.84], [6.55, 9.06, 1.15], [7.49, 5.66, 11.81], [12.29, 8.46, 8.19], [5.39, 4.43, 6.83], [13.55, 3.65, 10.15], [0.26, 6.83, 11.41], [13.86, 1.65, 3.12], [8.8, 2.89, 11.24], [5.56, 11.61, 7.25], [8.95, 6.72, 7.45], [2.6, 5.72, 5.45], [0.86, 2.47, 6.57], [10.8, 5.85, 10.25], [1.73, 13.4, 3.07], [12.23, 11.18, 10.73], [10.31, 9.04, 5.07], [6.56, 11.72, 12.5], [11.45, 3.74, 13.84], [8.02, 0.36, 2.23], [0.4, 10.82, 8.33], [9.03, 11.47, 9.0], [10.42, 6.82, 14.28], [1.72, 9.82, 12.92], [12.6, 9.84, 14.23], [13.3, 13.07, 0.76], [2.69, 13.88, 7.73], [11.6, 4.3, 6.89], [13.96, 14.31, 9.19], [10.31, 11.46, 1.73], [3.36, 3.29, 14.1], [3.53, 10.13, 4.84], [7.94, 3.74, 0.58], [0.17, 4.95, 3.16]]}}, "density": {"method": "The volume that VASP's r²SCAN+rVV10 gave after the learned potential's quench.", "known_error": "It was about 4% under the measured density in 32 chalcogenide glasses and films.", "g_per_cm3": 4.36}, "thermal_conductivity": {"method": "Calculated by the harmonic theory of Allen and Feldman, in r²SCAN+rVV10 without spin, by our plane-wave PAW DFT code. That relaxed the cell's atoms again at its volume, to 0.003 eV/Å, and found its force constants by perturbation theory, at 300 eV and Γ. They were interpolated to 4×4×4 wavevectors, with the long-ranged forces of the Born charges. A mode's diffusivity sums its couplings to the others by the heat flux, and we gave that sum's delta function a Gaussian's standard deviation of 0.38 meV, which is four spacings of the lower half of the modes. The modes have Bose–Einstein statistics, and the structure is frozen at every temperature. Anharmonicity, the long free paths of sound waves, any electrons' heat and a film's interfaces are left out.", "known_error": "It usually reads low, and it failed its check on changes. For about 35 chalcogenide glasses and films at room temperature, it gave a median of about 0.75 of the measured value, and 0.6 to 1.15 for eight in ten. Most bulk selenides read about 0.7, as did Ge₂Sb₂Te₅, the best-measured film, while one laboratory's films and two Te-rich glasses mostly read high. It followed the changes among bulk Ge–Ga–Se glasses, but among like tellurides it did worse than assuming none. Other temperatures are unchecked, and many such glasses soften or crystallise below 600 K.", "at_300_k_w_per_m_k": 0.147, "along_x_y_and_z_at_300_k_w_per_m_k": [0.122, 0.153, 0.165], "by_temperature_w_per_m_k": {"100 K": 0.13, "150 K": 0.139, "200 K": 0.143, "250 K": 0.145, "300 K": 0.147, "400 K": 0.148, "500 K": 0.148, "600 K": 0.149}}, "dielectric_response": {"method": "Perturbation theory in r²SCAN+rVV10 by our DFT code, on one shifted k-point, with the ions' part from the harmonic modes at Γ. One soft mode can dominate that part in a cell.", "known_error": "These weren't checked against measurements, and defect levels in a quenched cell's gap can inflate them. In 99 chalcogenide cells the electronic constant was a median 6% above that of a method in VASP, and the static one 9%. In this cell, the program warned that the k-points may be too few for this response.", "electronic_dielectric_constant": 8.7, "static_dielectric_constant": 12.3, "mean_born_charges_e": {"As": 1.64, "Se": -1.09}}, "run_times": ["r²SCAN+rVV10 relaxation, perturbation theory with a field and Allen–Feldman sums in our DFT code (100 atoms): 1,075 s on 16 vCPUs (AMD EPYC)."]}